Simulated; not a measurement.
{"material": "amorphous Fe₅₈Nb₁₆Si₁₆B₁₀", "nominal_atomic_percent": {"B": 10.0, "Fe": 58.0, "Nb": 16.0, "Si": 16.0}, "how_its_cells_were_made": "The learned potential PET-OMat-S 1.0 cooled 4 melts of about 100 atoms (starting temperature 3100 to 3300 K) at 85 to 92 K/ps, with its pressure corrected to DFT's, to 45% of their starting temperature, and then to 300 K in a few ps. VASP, in r²SCAN at one k-point, with collinear spin from a ferromagnetic start, then relaxed each glass's atoms and volume at 0 K. So fast a quench leaves more disorder than a real glass has, and the composition may really crystallise or unmix.", "cell": "Number 4 of 4. One cell's values scatter about the glass's.", "atoms_in_the_cell": {"B": 10, "Fe": 58, "Nb": 16, "Si": 16}, "structure": {"method": "A learned potential's quench, relaxed in r²SCAN by VASP.", "cubic_cell_side_angstrom": 10.692, "positions_angstrom": {"B": [[1.35, 1.63, 10.15], [8.7, 8.35, 7.26], [10.53, 9.26, 0.41], [6.5, 3.22, 6.96], [0.87, 6.29, 7.27], [6.63, 2.51, 8.55], [5.33, 7.68, 1.16], [1.99, 6.71, 3.15], [3.22, 7.06, 9.55], [5.99, 8.71, 10.49]], "Fe": [[0.5, 0.14, 7.29], [5.31, 6.79, 9.8], [4.68, 2.48, 7.72], [10.41, 0.42, 9.86], [7.73, 3.63, 10.4], [4.16, 3.96, 3.43], [4.4, 8.64, 8.45], [8.53, 10.32, 7.88], [1.65, 8.1, 8.36], [5.58, 9.94, 1.59], [3.87, 3.36, 1.2], [6.08, 7.27, 4.73], [1.13, 0.33, 4.92], [5.72, 5.96, 2.69], [3.54, 10.66, 4.9], [9.82, 6.63, 8.3], [4.29, 8.16, 2.96], [10.51, 10.64, 1.94], [2.17, 8.36, 4.51], [1.68, 10.29, 0.36], [1.03, 2.3, 8.33], [7.32, 6.94, 0.7], [5.09, 2.11, 5.31], [1.27, 8.39, 2.1], [4.36, 8.39, 5.8], [2.72, 1.59, 6.61], [8.3, 3.87, 8.06], [9.77, 5.06, 10.23], [0.68, 6.1, 1.4], [9.1, 1.63, 1.08], [9.35, 8.35, 2.09], [1.36, 5.9, 9.41], [7.37, 8.17, 8.92], [9.84, 2.08, 3.39], [3.7, 6.21, 4.29], [8.28, 10.4, 2.88], [4.64, 1.53, 2.88], [6.66, 9.1, 6.79], [5.49, 2.74, 10.19], [1.53, 5.87, 5.25], [9.3, 0.49, 5.37], [10.11, 3.75, 1.49], [9.9, 4.61, 3.72], [10.61, 6.93, 3.78], [3.18, 2.47, 9.66], [8.13, 1.44, 9.43], [6.35, 3.4, 3.52], [7.72, 4.34, 1.97], [9.56, 1.91, 7.52], [1.51, 3.97, 0.11], [3.13, 3.98, 5.57], [10.06, 5.5, 5.95], [2.49, 9.54, 6.67], [3.83, 8.9, 0.16], [5.92, 4.64, 8.5], [3.76, 4.83, 9.66], [6.99, 1.14, 6.83], [9.72, 7.4, 10.59]], "Nb": [[2.87, 10.31, 2.62], [8.38, 8.35, 4.85], [7.89, 6.28, 6.69], [5.91, 10.04, 4.36], [8.17, 9.8, 0.21], [3.34, 6.24, 1.19], [8.29, 3.34, 5.48], [1.68, 4.39, 3.08], [1.58, 1.87, 1.72], [0.1, 8.32, 6.3], [2.79, 0.09, 8.87], [0.54, 2.98, 5.65], [5.83, 0.12, 9.35], [6.7, 1.6, 1.46], [5.5, 4.82, 5.68], [3.17, 6.33, 7.24]], "Si": [[9.15, 6.08, 1.93], [10.57, 9.37, 3.88], [10.12, 8.99, 8.87], [10.68, 4.37, 7.95], [7.73, 5.88, 9.36], [7.67, 5.55, 4.13], [2.61, 3.83, 7.8], [4.77, 0.01, 6.91], [1.59, 7.9, 10.63], [5.63, 6.95, 7.37], [6.94, 8.25, 2.62], [2.71, 2.07, 4.17], [7.34, 1.41, 4.19], [10.07, 2.77, 9.92], [4.09, 0.86, 0.57], [5.74, 4.86, 0.51]]}}, "density": {"method": "The volume that VASP's r²SCAN gave after the learned potential's quench.", "known_error": "Against 31 measured amorphous metals it was 3% high on average, and its root-mean-square error in a change was 9%.", "g_per_cm3": 7.18}}